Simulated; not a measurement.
{"formula": "KNaMgCl4", "space_group": "P2_1/m", "property": "spin–orbit splittings at the band edges", "method": {"name": "r²SCAN with spin–orbit coupling", "program": "dft", "known_error": "In our tests on 11 semiconductors with no atom heavier than tellurium, r²SCAN's split-off energies were typically 5% under the measured ones (in Carrier and Wei, arXiv:cond-mat/0403409), while its gaps are usually too narrow, and its spin splittings have had only one test against measurement (Sakano et al., arXiv:1205.3005)."}, "notes": ["The bands, and so the gap, were made self-consistent with spin–orbit coupling, with no atom moved.", "The crystal has an inversion, which with time reversal keeps every level twofold, so no band's spins are split.", "The remaining notes are on the crystal's structure and ground state.", "The gap of a halide in r²SCAN+rVV10 is typically 25 to 35% too narrow, by our tests."], "structure": {"cell": {"a": 6.804, "b": 6.919, "c": 8.257, "beta": 106.84}, "sites": [["K", "2e", 0.2395, 0.25, 0.052], ["Na", "2e", 0.214, 0.25, 0.5551], ["Mg", "2e", 0.7546, 0.25, 0.6725], ["Cl", "2e", 0.5323, 0.25, 0.4034], ["Cl", "2e", 0.5636, 0.25, 0.8625], ["Cl", "4f", 0.0059, 0.4985, 0.2746]], "relaxed_in": "r²SCAN+rVV10", "starting_structure": "a calculated one from the Alexandria database"}, "values": {"r²SCAN_gap_without_the_coupling_eV": 5.74, "r²SCAN_gap_with_the_coupling_eV": 5.73, "valence_top_at": "Γ", "conduction_bottom_at": "Γ", "valence_spin_splitting_meV": 0, "valence_spin_splitting_coefficient_α_eV_Å": 0, "conduction_spin_splitting_meV": 0, "conduction_spin_splitting_coefficient_α_eV_Å": 0}, "ground_state": {"method": "r²SCAN+rVV10", "program": "dft", "energy_above_hull_meV_per_atom": 81, "magnetic_order": "none"}, "notes_on_the_results": {"notes": ["Without the coupling, neither edge is a threefold level that lies clear of the other bands, so no split-off energy is given."]}, "run_times": {"this_property": ["r²SCAN single point (14 atoms, 24 k-points): 11 s on 4 vCPUs (Intel Xeon).", "r²SCAN single point (14 atoms, 120 k-points): 13 s on 16 vCPUs (Intel Xeon).", "r²SCAN single point with band energies (14 atoms, 24 k-points, bands at 84 k-points): 19 s on 16 vCPUs (Intel Xeon).", "r²SCAN single point with band energies (14 atoms, 24 k-points, bands at 16 k-points): 14 s on 4 vCPUs (Intel Xeon).", "r²SCAN+SOC single point with band energies (14 atoms, 24 k-points, with a search for the band edges over many further k-points): 9 s on 16 vCPUs (AMD EPYC).", "Together these used 13 vCPU-minutes."]}}